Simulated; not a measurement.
{"formula": "InVO4", "space_group": "Cmcm", "property": "the elastic constants, and the bulk, shear and Young's moduli", "method": {"name": "small strains, starting from the crystal as relaxed in AM05", "program": "VASP 6.6.1", "run_in": "AM05", "as_run": ["VASP strained the relaxed crystal, in AM05."], "by_quantity": ["bulk modulus: AM05, Hill's mean"], "in_general": "The cell is strained slightly along each independent direction, its atoms are relaxed, and the elastic constants are read from the stresses, in the ground state's own method and magnetic order. The moduli are Hill's means for a dense polycrystal at 0 K. They say how a perfect crystal gives at first, and nothing of when it yields or breaks. Our DFT code, VASP or ABINIT gives the forces and stresses, and our own scripts fit the constants to them. Outside our DFT code they also relax the atoms, and they correct VASP's stress for its cutoff."}, "notes": ["VASP strained the relaxed crystal, in AM05."], "values": {"bulk_modulus_in_GPa": 81, "shear_modulus_in_GPa": 42, "Young's_modulus_in_GPa": 108}, "structure": {"cell": {"a": 5.738, "b": 8.611, "c": 6.665}, "sites": [["In", "4a", 0, 0, 0], ["V", "4c", 0, 0.3572, 0.25], ["O", "8f", 0, 0.2454, 0.0476], ["O", "8g", 0.2429, 0.9721, 0.25]], "relaxed_in": "AM05", "starting_structure": "a measured one from the Crystallography Open Database"}, "notes_on_the_results": {"notes": ["Elastic constants in GPa (atoms relaxed under strains of about 1%, x along a and y in the plane of a and b): C₁₁ = 198, C₁₂ = 63.6, C₁₃ = 69.7, C₂₂ = 102, C₂₃ = 36.9, C₃₃ = 139, C₄₄ = 44.5, C₅₅ = 46.1, C₆₆ = 35.1.", "A polycrystal, by Hill's mean: bulk modulus 81.3 GPa, shear modulus 42.2 GPa, Young's modulus 108 GPa, Poisson's ratio 0.28."]}, "run_times": {"this_calculation": ["The learned potential PET-OMat, finite-difference Hessian to precondition DFT's relaxation, 7 runs (12 atoms): 9 to 12 s each on 4 vCPUs (Intel Xeon), summing to 70 s.", "VASP, AM05 relaxation in a fixed cell for the elastic constants, 7 runs (12 atoms, 128 k-points): from 1.8 min (2 steps) to 6.0 min (5 steps) on 16 vCPUs, summing to 33 min.", "Together these used 8.8 vCPU-hours."]}}